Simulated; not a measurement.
{"formula": "CaAu4Zn2", "space_group": "I4/mmm", "property": "plasma frequency and Fermi velocity", "method": {"name": "r²SCAN", "program": "The DFT code and BoltzTraP2 26.3.1", "known_error": "In our tests on 28 metals, its plasma frequencies missed the measured ones by 13% in the median and were mostly too high, most of all in the magnets Fe and FeSn, at 1.7 and 2.6 times the measured."}, "notes": ["BoltzTraP2 interpolated the bands from 15093 irreducible k-points. The sums over the Fermi surface are at 300 K, without spin–orbit coupling. The plasma frequency is Drude's, unscreened. All electrons are taken to have one mean free path λ, which isn't calculated. Correlations that make electrons heavier are left out."], "structure": {"cell": {"a": 6.94, "c": 5.306}, "sites": [["Ca", "2a", 0, 0, 0], ["Au", "8h", 0.2994, 0.2994, 0], ["Zn", "4d", 0, 0.5, 0.25]], "relaxed_in": "r²SCAN", "starting_structure": "a calculated one, made by putting other elements into a structure from the Materials Project or the Crystallography Open Database and relaxing it with the learned potential PET-OMat"}, "values": {"plasma_frequency_eV": 5.73, "rms_fermi_velocity_1e5_m_per_s": 8.4, "resistivity_times_mean_free_path_1e-16_ohm_m2": 14.5, "lowest_plasma_frequency_eV": 5.68, "highest_plasma_frequency_eV": 5.82, "resistivity_times_mean_free_path_along_best_axis_1e-16_ohm_m2": 14.3, "resistivity_times_mean_free_path_along_worst_axis_1e-16_ohm_m2": 14.6}, "ground_state": {"method": "r²SCAN", "program": "dft", "energy_above_hull_meV_per_atom": 0, "magnetic_order": "none"}, "notes_on_the_results": {"notes": ["The plasma frequency is 5.68 eV in the ab plane and 5.82 along c, with a root mean square of 5.73. On their own k-mesh, these sums have 0.32 states per eV and atom at the Fermi level.", "The resistivity times λ is 14.6 × 10⁻¹⁶ Ω m² in the ab plane and 14.3 along c, with a harmonic mean of 14.5."]}, "run_times": {"this_property": ["r²SCAN single point with band energies, 2 runs (7 atoms, 320 k-points): 17 s (bands at 75 k-points) and 24 s (bands at 196 k-points) on 4 vCPUs (AMD EPYC).", "r²SCAN single point with band energies, 27 runs (7 atoms, 320 k-points): from 11 s (bands at 320 k-points) to 25 s (bands at 1,372 k-points) on 16 vCPUs (AMD EPYC), summing to 8.7 min.", "BoltzTraP2, band interpolation and Boltzmann transport, 5 runs (7 atoms, 5 bands): from 11 s (196 irreducible k-points) to 69 s (2,728 irreducible k-points) on 4 vCPUs (AMD EPYC), summing to 2.1 min.", "BoltzTraP2, band interpolation and Boltzmann transport, 2 runs (7 atoms, 5 bands): 4.0 min (7,576 irreducible k-points) and 32 min (15,093 irreducible k-points) on 32 vCPUs.", "Together these used 22 vCPU-hours."]}}